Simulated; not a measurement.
{"formula": "CaRh3Sn2", "space_group": "P6mm", "property": "Mössbauer parameters", "of": {"nucleus": "119Sn"}, "method": {"name": "r²SCAN", "program": "dft", "known_error": "In our tests its isomer shifts missed 27 measured ones by 0.12 mm/s on average, and its splittings were typically a quarter off, and too large for tin(II)."}, "notes": ["The parameters are for atoms at rest. Velocities are for the γ ray of 23.87 keV. The splitting has the sign of eQVzz, for the excited level's tabulated quadrupole moment Q of −132 mb (Stone, IAEA, INDC(NDS)-0833, 2021).", "The isomer shift is against CaSnO₃ or SnO₂, from the density at the nucleus by a straight line that is fitted to the measured shifts of 27 sites. How well it ranks similar crystals hasn't been tested.", "Spin–orbit coupling is left out, which can move the gradients at and beside Sn. In our tests it moved some heavy elements' by next to nothing, and Bi's in Bi₂Se₃ by over half."], "values": {"sites": {"Sn": {"isomer_shift_mm_per_s": 1.63, "quadrupole_splitting_mm_per_s": 1.57, "Vzz_1e21_V_per_m2": -19.0, "asymmetry": 0, "Vzz_axis": "along c"}}}, "structure": {"cell": {"a": 5.787, "c": 4.121}, "sites": [["Ca", "1a", 0, 0, 0], ["Rh", "3c", 0.5, 0, 0.2036], ["Sn", "2b", "1/3", "2/3", 0.7011]], "relaxed_in": "r²SCAN", "starting_structure": "a calculated one from the Alexandria database"}, "ground_state": {"method": "r²SCAN", "program": "dft", "energy_above_hull_meV_per_atom": 0, "magnetic_order": "none"}, "notes_on_the_results": {"notes": ["By Löwdin's projections, Sn's valence shell holds 1.34 s and 2.71 p electrons, of which the p orbital along the axis of Vzz holds 0.98 electrons, and the two across it 0.86 each on average. These counts move charge from anions to cations, so they compare only between sites with like neighbours, and to about 0.03 electron. In our tests an imbalance of under 0.2 electron followed the gradient poorly. In a few test crystals an s electron was worth about +3.6 mm/s of shift, and a p electron −0.4."]}, "run_times": {"this_property": ["r²SCAN single point with electric field gradients, 2 runs (6 atoms): 23 s (1,936 k-points) and 42 s (3,920 k-points) on 4 vCPUs (AMD EPYC).", "r²SCAN single point (6 atoms, 972 k-points): 23 s on 4 vCPUs (AMD EPYC).", "Together these used 5.9 vCPU-minutes."]}}